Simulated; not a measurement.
{"formula": "Ba6Ti2Nb10Si8O51", "space_group": "P1", "property": "band gap", "method": {"name": "HSE06, without phonons or spin–orbit coupling, but for the values that name the coupling", "program": "dft"}, "notes": ["Whether the gap is direct is left open, since the calculated cell is nearly 2 copies of a smaller one, whose bands it folds together."], "values": {"band_gap_eV": 4.32, "gap_type": null, "least_direct_gap_eV": null, "band_gap_with_spin_orbit_eV": 4.32}, "structure": {"cell": {"a": 8.98, "b": 11.924, "c": 11.933, "alpha": 82.59, "beta": 67.96, "gamma": 67.97}, "sites": [["Ba", "1a", 0, 0, 0], ["Ba", "1a", 0.0003, 0.5022, 0.5029], ["Ba", "1a", 0.4038, 0.1971, 0.1958], ["Ba", "1a", 0.4102, 0.6965, 0.6962], ["Ba", "1a", 0.5889, 0.4032, 0.4017], ["Ba", "1a", 0.5956, 0.8981, 0.8978], ["Ti", "1a", 0.0006, 0.6762, 0.964], ["Ti", "1a", 0.0006, 0.9699, 0.6737], ["Nb", "1a", -0.0006, 0.4421, 0.1917], ["Nb", "1a", 0.2345, 0.7048, 0.4655], ["Nb", "1a", 0.238, 0.4475, 0.7188], ["Nb", "1a", 0.238, 0.1998, 0.9581], ["Nb", "1a", 0.2416, 0.9404, 0.213], ["Nb", "1a", 0.7577, 0.061, 0.3337], ["Nb", "1a", 0.7609, 0.3187, 0.0774], ["Nb", "1a", 0.7627, 0.5662, 0.8374], ["Nb", "1a", 0.7664, 0.8219, 0.5822], ["Nb", "1a", 0.9994, 0.195, 0.4363], ["Si", "1a", 0.3254, 0.012, 0.7151], ["Si", "1a", 0.3253, 0.7188, 0.0083], ["Si", "1a", 0.3301, 0.2181, 0.5129], ["Si", "1a", 0.3292, 0.5171, 0.2152], ["Si", "1a", 0.6703, 0.3839, 0.6781], ["Si", "1a", 0.6707, 0.682, 0.3806], ["Si", "1a", 0.6751, 0.8803, 0.1704], ["Si", "1a", 0.6753, 0.1741, 0.8766], ["O", "1a", -0.0001, 0.5851, 0.0894], ["O", "1a", 0.0004, 0.7436, 0.4754], ["O", "1a", -0.0001, 0.2436, 0.9759], ["O", "1a", 0.0023, 0.3112, 0.3078], ["O", "1a", 0.169, 0.8291, 0.5785], ["O", "1a", 0.1698, 0.5793, 0.8255], ["O", "1a", 0.1748, 0.9562, 0.7428], ["O", "1a", 0.1755, 0.7461, 0.9519], ["O", "1a", 0.1813, 0.0683, 0.3265], ["O", "1a", 0.1817, 0.3315, 0.0663], ["O", "1a", 0.1783, 0.462, 0.245], ["O", "1a", 0.1809, 0.2476, 0.4564], ["O", "1a", 0.2323, 0.0863, 0.0806], ["O", "1a", 0.234, 0.582, 0.5783], ["O", "1a", 0.2752, 0.3159, 0.8151], ["O", "1a", 0.2746, 0.8138, 0.3131], ["O", "1a", 0.2977, 0.8472, 0.0619], ["O", "1a", 0.298, 0.0656, 0.8426], ["O", "1a", 0.3075, 0.344, 0.5662], ["O", "1a", 0.3087, 0.5682, 0.3408], ["O", "1a", 0.3215, 0.617, 0.1107], ["O", "1a", 0.3229, 0.1133, 0.612], ["O", "1a", 0.4883, 0.4393, 0.6561], ["O", "1a", 0.489, 0.6603, 0.4347], ["O", "1a", 0.4927, 0.9326, 0.1487], ["O", "1a", 0.4948, 0.1507, 0.929], ["O", "1a", 0.5081, 0.9008, 0.68], ["O", "1a", 0.5092, 0.683, 0.8973], ["O", "1a", 0.5078, 0.4013, 0.1756], ["O", "1a", 0.5104, 0.1794, 0.3974], ["O", "1a", 0.6783, 0.2746, 0.7728], ["O", "1a", 0.6794, 0.7769, 0.2712], ["O", "1a", 0.698, 0.4971, 0.7182], ["O", "1a", 0.6973, 0.721, 0.4941], ["O", "1a", 0.6982, 0.996, 0.2117], ["O", "1a", 0.6979, 0.2153, 0.9919], ["O", "1a", 0.7244, 0.9512, 0.4508], ["O", "1a", 0.7255, 0.4532, 0.952], ["O", "1a", 0.7678, 0.7001, 0.6962], ["O", "1a", 0.7668, 0.2009, 0.1954], ["O", "1a", 0.8173, 0.3379, 0.5461], ["O", "1a", 0.8179, 0.55, 0.3346], ["O", "1a", 0.8206, 0.1585, 0.4158], ["O", "1a", 0.8198, 0.4208, 0.1569], ["O", "1a", 0.8264, 0.8338, 0.0393], ["O", "1a", 0.8282, 0.0435, 0.83], ["O", "1a", 0.8289, 0.6643, 0.9114], ["O", "1a", 0.8293, 0.9156, 0.6624], ["O", "1a", 1.0008, 0.0939, 0.5804], ["O", "1a", 1.0004, 0.4792, 0.7406], ["O", "1a", 0.9998, 0.9796, 0.2407]], "relaxed_in": "r²SCAN", "starting_structure": "a calculated one from the Materials Project"}, "ground_state": {"method": "r²SCAN", "program": "dft", "energy_above_hull_meV_per_atom": 4, "band_gap_eV": 3.31, "magnetic_order": "none"}, "notes_on_the_results": {"notes": ["Spin–orbit coupling doesn't change the gap in r²SCAN on this structure, and so is taken not to change HSE06's."], "on_the_method": {"known_error": "In our tests on 35 oxides of early transition metals to which it gave over 4 eV, HSE06's gap was always wider than the measured one, mostly an edge of absorption, by 1.0 eV on average."}}, "run_times": {"this_property": ["HSE06 single point with band energies (77 atoms, 6 k-points, bands at 8 k-points): 4.1 min on 32 vCPUs (Intel Xeon).", "r²SCAN+SOC single point with band energies (77 atoms, 12 k-points, with a search for the band edges over many further k-points): 21 min on 16 vCPUs (Intel Xeon).", "Together these used 7.9 vCPU-hours.", "Of these, the runs added for a study of the band edges with spin–orbit coupling (methods run: r²SCAN+SOC) used 5.7 vCPU-hours.", "A calculation may also rest on runs that weren't added for it."]}}